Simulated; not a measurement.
{"formula": "CaY2Cu2Al7", "space_group": "R-3m", "property": "plasma frequency and Fermi velocity", "method": {"name": "r²SCAN", "program": "The DFT code and BoltzTraP2 26.3.1", "known_error": "In our tests on 28 metals, its plasma frequencies missed the measured ones by 13% in the median and were mostly too high, most of all in the magnets Fe and FeSn, at 1.7 and 2.6 times the measured."}, "notes": ["BoltzTraP2 interpolated the bands from 290 irreducible k-points. The sums over the Fermi surface are at 300 K, without spin–orbit coupling. The plasma frequency is Drude's, unscreened. All electrons are taken to have one mean free path λ, which isn't calculated. Correlations that make electrons heavier are left out."], "structure": {"cell": {"a": 5.516, "c": 25.357}, "sites": [["Ca", "3a", 0, 0, 0], ["Y", "6c", 0, 0, 0.1424], ["Cu", "6c", 0, 0, 0.3352], ["Al", "3b", 0, 0, 0.5], ["Al", "18h", 0.1637, 0.8363, 0.2549]], "relaxed_in": "r²SCAN", "starting_structure": "a calculated one from the Open Quantum Materials Database"}, "values": {"plasma_frequency_eV": 4.09, "rms_fermi_velocity_1e5_m_per_s": 5.57, "resistivity_times_mean_free_path_1e-16_ohm_m2": 17.4, "lowest_plasma_frequency_eV": 3.29, "highest_plasma_frequency_eV": 4.43, "resistivity_times_mean_free_path_along_best_axis_1e-16_ohm_m2": 14.5, "resistivity_times_mean_free_path_along_worst_axis_1e-16_ohm_m2": 29.3}, "ground_state": {"method": "r²SCAN", "program": "dft", "energy_above_hull_meV_per_atom": 0, "magnetic_order": "none"}, "notes_on_the_results": {"notes": ["The plasma frequency is 4.43 eV in the ab plane and 3.29 along c, with a root mean square of 4.09. On their own k-mesh, these sums have 0.38 states per eV and atom at the Fermi level.", "The resistivity times λ is 14.5 × 10⁻¹⁶ Ω m² in the ab plane and 29.3 along c, with a harmonic mean of 17.4."]}, "run_times": {"this_property": ["r²SCAN single point with band energies (12 atoms, 196 k-points, bands at 48 k-points): 15 s on 4 vCPUs (AMD EPYC).", "r²SCAN single point with band energies, 4 runs (12 atoms, 196 k-points): from 11 s (bands at 132 k-points) to 17 s (bands at 320 k-points) on 16 vCPUs (AMD EPYC), summing to 57 s.", "BoltzTraP2, band interpolation and Boltzmann transport, 3 runs (12 atoms, 5 bands): from 5 s (48 irreducible k-points) to 6 s (290 irreducible k-points) on 4 vCPUs (Intel Xeon), summing to 16 s.", "Together these used 17 vCPU-minutes."]}}